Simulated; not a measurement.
{"title": "H₂O breaking the Si–O back bond of (*O)₃Si(OH), with a neighbouring group of the surface as the proton's relay, on α-quartz SiO₂(10-10) with 7.6 vicinal silanols per nm²", "sort": "cleavage of a back bond", "process": "chemical etching, by neutral molecules or atoms in a vacuum, with no ions, light or solvent", "equation": "(*O)₃Si(OH) + H₂O(g) → (*O)₂Si(OH)₂ + *OH", "notation": "A star marks an atom that is bound to the rest of the solid, a dot a dangling bond, and (g) one molecule or atom in the gas.", "surface": "α-quartz SiO₂(10-10) with 7.6 vicinal silanols per nm².", "molecules": ["H₂O, water"], "series": [{"series": "A molecule breaks one of a surface atom's bonds (the proton's relay: a group of the surface; the surface: α-quartz SiO₂(10-10) with 7.6 vicinal silanols per nm²; the site: 1; the bond: to *O (a back bond); the atom's end groups: (OH); the atom's bonds to the solid: 3)", "what_changes": "the etchant", "here": "H₂O"}, {"series": "A molecule breaks one of a surface atom's bonds (the etchant: H₂O; the surface: α-quartz SiO₂(10-10) with 7.6 vicinal silanols per nm²; the site: 1; the bond: to *O (a back bond); the atom's end groups: (OH); the atom's bonds to the solid: 3)", "what_changes": "the proton's relay", "here": "a group of the surface"}, {"series": "A molecule breaks one of a surface atom's bonds (the etchant: H₂O; the proton's relay: a group of the surface; the atom's end groups: (OH); the atom's bonds to the solid: 3; the kind of bond: one to the solid)", "what_changes": "the surface and its site, and where an atom has unlike bonds the one that breaks", "here": "α-quartz SiO₂(10-10) with 7.6 vicinal silanols per nm²; site 1; (*O)₃Si(OH); bond to *O (a back bond)"}, {"series": "A molecule breaks one of a surface atom's bonds (the etchant: H₂O; the proton's relay: a group of the surface; the surface: α-quartz SiO₂(10-10) with 7.6 vicinal silanols per nm²; the site: 1; the atom's end groups at first: (OH); the kind of bond: one to the solid; the earlier steps' gas: H₂O)", "what_changes": "the number of earlier steps on that atom", "here": "0, (*O)₃Si(OH), bond to *O (a back bond)"}], "method": {"slab": "The slab was cut from the bulk crystal, with six planes of Si. Its lowest layers are held at the bulk's places, and their cut bonds are capped with OH. Its top was annealed with the learned potential PET-MAD-S 1.6, and r²SCAN+rVV10 then chose among several forms. For this record DFT relaxed all but the 50 held atoms of the slab's 120 (Si₃₀H₂₀O₇₀), in a periodic cell of 11.12 by 11.80 Å at 85° (1.31 nm²) that is 25 Å high. The cell's sides and the held atoms' places were set beforehand, with our DFT code, another plane-wave PAW code.", "dft": "Plane-wave PAW DFT in VASP 6.6.1, with a cutoff of 500 eV, the Γ point alone, Gaussian smearing of 0.01 eV and a dipole correction. Each gas is one molecule in a box, at the same cutoff. The PAW datasets are VASP's H_GW, O_GW_new and Si, whose projectors are applied in real space on slabs. Structures were converged on r²SCAN+rVV10's own forces, to 0.03 eV/Å unless a doubt says otherwise, by our optimiser, in which a learned potential only chooses the next point. Each energy is then a single point from a fresh start, with its total moment held at a whole number. Where a closed shell on a slab had orbitals that polarise easily, or a narrow gap, a start with opposed moments was tried too, and a triplet if that won, if the gap was narrow or, in r²SCAN+rVV10, if one atom had filled and empty levels close together. A molecule with a small gap was tried at other total moments. Other methods began from r²SCAN+rVV10's moments, and on a slab kept an open shell's total. The lowest state is given, and that search can miss a lower one. The values in HSE06-D3(BJ), rev-vdW-DF2 and RPBE are such single points on r²SCAN+rVV10's structures, and not those methods' own minima or saddles. RPBE has no dispersion term, so can put a state that dispersion binds, as it does a large adsorbed molecule, far too high. Short launches in RPBE start each run, seed its spins, and print the charges of r²SCAN+rVV10's orbitals, which they then hold still. Their energies and forces, of which VASP can warn, aren't used. HSE06's exact exchange is on VASP's coarser grid (PRECFOCK = Fast), which by an estimate puts about 1% of such cases off by 0.02 to 0.05 eV, or over 10% of a small value.", "search": "Paths were searched with the potential PET-MAD (PET-MAD-S 1.6, learned from r²SCAN without spin), with D3(BJ) added. From 8 choices of reacting atoms it relaxed 179 poses with the bonds half made, tried to climb from 29 of them to saddles, and drove the bonds from 16 other starts, and found 33 paths, repeats included. 9 of the lowest paths were then tried in DFT. The record gives one that runs downhill from the gas if there is one, and otherwise the lowest, preferring those without side reactions. Each saddle has a negative curvature in DFT, and was followed down on both sides. A lower path, or another reaction altogether, may exist. Any barrier between the gas and the path's start wasn't searched for in DFT. Beside those counts, a second search from 39 new starts, with another learned potential, offered DFT two further paths. The path that is given came from it. The lowest product was also sought by a second search, from new starts. Paths were only sought at the bonds that have a relay nearby, but products at any of the site's like bonds.", "clusters": "A value “on a cluster” is the slab's in HSE06-D3(BJ), plus the named method's less HSE06-D3(BJ)'s on H12O6Si3, which is cut from each structure around the reacting atoms, with H on its 8 cut bonds. A gas is its own cluster. Those runs are PySCF's, all-electron and scalar-relativistic (X2C), with density fitting and no counterpoise correction. The functionals are in x2c-TZVPPall with added diffuse functions, and the VV10 and rVV10 terms are evaluated on densities that were converged without them. CCSD(T) is on restricted Hartree–Fock orbitals in x2c-TZVPPall, with a frozen core, and without the empty natural orbitals that MP2 and HSE06 hardly fill. MP2 adds those orbitals and the step to x2c-QZVPPall with diffuse functions, without extrapolating. Whatever the cluster leaves out, such as most of a molecule's binding by dispersion, stays the hybrid's. As a test of the cut, the change from r²SCAN+rVV10 to HSE06-D3(BJ) in the barrier differs by 0.06 eV between cluster and slab, or 3% of that value. In six steps of deposition, ωB97M-V's values on a cluster lay a mean 0.07 eV (6%) from its values on the whole slab in our DFT code, mostly binding more, and 0.19 eV (25%) for one adsorption.", "zero_point_terms": "They are harmonic, from the vibrations of 13 atoms at and around the reacting bonds, with all the others held. DFT's are from central differences of 0.03 Å, which soften the turning of an X–H, so that a free H₂'s or HF's reads up to about 200i cm⁻¹. "}, "known_errors": ["Where 17 saddles from the same search were set against experiments, mostly for small molecules on silicon and metals, r²SCAN+rVV10's energy from the gas was off by 0.38 eV on average (70% of their mean size), and too low in 16. Against seven measured activation energies of eliminations from silanes, halodisilanes and germanes in the gas, r²SCAN+rVV10 with zero-point terms was off by 0.18 eV on average (8%), and missed our mark on the changes between like reactions (0.28 eV off, or about 100% of their mean size). On those molecules ωB97M-V (7%) and CCSD(T) (5%) met our marks. The highest step of one atom's removal didn't predict the measured activation energies of eight whole etches of Si and SiO₂, and missed our mark. Three of those, all by halogens or their atoms, had a stage for which no path to a stable product was found, and the other five were off by 0.8 eV on average (about 80%). These checks, and any counts of repeated searches, are from calculations in our DFT code, another code. The quickest 26 of 28 steps that were searched afresh in both codes had the same sort of outcome, though in one a search found only a part of the path. Their r²SCAN+rVV10 barriers and other energies differed by a mean 0.018 eV (under 2%), and by at most 0.05 eV but for two reaction energies (0.13 and 0.28 eV), whose searches probably found different products. The other 2 weren't compared.", "In a random 44 steps with a whole barrier, a harder search from another seed moved that by a mean 0.04 eV (3%), and lowered no highest saddle by over 0.05 eV, but in two it found only a barrier 0.3 or 0.5 eV (5 or 48%) higher. Of eight with a partial or stray path, it lowered one by 1.05 eV (75% of those barriers' mean). Of 11 with no barrier, it gave a saddle in one. ", "Energies are electronic ones, extrapolated to no smearing, with no zero-point, thermal or entropy terms and no spin–orbit coupling. They hold for this slab and coverage, and the slab's size wasn't varied for this case."], "reacting_bonds": {"mechanism_searched": "The reacting Si atom gains OH, and the O atom from which it parts gains H. The proton goes by way of a neighbouring group of the surface, which takes it and gives up one of its own.", "site_and_mechanism": "by a relay", "bonds_to_form": ["Si71–O121", "O103–H122", "O77–H108"], "bonds_to_break": ["O121–H122", "O103–H108", "Si71–O77"]}, "outcome": "Two saddles were found on the path.", "values": [{"quantity": "barrier", "definition": "The energy of saddle 1 less that of the adsorbed complex. It's the path's largest rise from a minimum to a later saddle. The path itself starts 0.16 eV above the latter, and no barrier between those two was calculated.", "eV": {"r²SCAN+rVV10": 2.46, "CCSD(T) on a cluster": 2.8, "HSE06-D3(BJ)": 2.66, "rev-vdW-DF2": 2.38, "RPBE": 2.94, "ωB97M-V on a cluster": 2.7}, "agreement": "The slab's 3 methods with dispersion span 0.28 eV, or 11% of r²SCAN+rVV10's value.", "zero_point_term_to_add_eV": {"r²SCAN+rVV10": -0.07}}, {"quantity": "saddle's energy from the gas", "definition": "The energy of saddle 1 less that of the reactants apart. It's negative where the saddle lies below the gas's level.", "eV": {"r²SCAN+rVV10": 1.8, "CCSD(T) on a cluster": 2.19, "HSE06-D3(BJ)": 2.03, "rev-vdW-DF2": 1.77, "RPBE": 2.68, "ωB97M-V on a cluster": 2.08}, "agreement": "The slab's 3 methods with dispersion agree on the sign, and span 0.26 eV, or 14% of r²SCAN+rVV10's value. RPBE, without dispersion, has the same sign as r²SCAN+rVV10.", "zero_point_term_to_add_eV": {"r²SCAN+rVV10": 0.03}}, {"quantity": "reverse barrier", "definition": "The energy of saddle 1 less that of the path's end. It's the largest such rise on the way back from the path's end.", "eV": {"r²SCAN+rVV10": 0.5, "CCSD(T) on a cluster": 0.7, "HSE06-D3(BJ)": 0.57, "rev-vdW-DF2": 0.35, "RPBE": 0.5, "ωB97M-V on a cluster": 0.65}, "agreement": "The slab's 3 methods with dispersion span 0.22 eV, or 44% of r²SCAN+rVV10's value.", "zero_point_term_to_add_eV": {"r²SCAN+rVV10": -0.09}}, {"quantity": "adsorption energy", "definition": "The energy of the adsorbed complex less that of the reactants apart. It's negative where the gas binds, before it reacts. Only places near the reacting sites were searched.", "eV": {"r²SCAN+rVV10": -0.66, "CCSD(T) on a cluster": -0.61, "HSE06-D3(BJ)": -0.63, "rev-vdW-DF2": -0.61, "RPBE": -0.26, "ωB97M-V on a cluster": -0.63}, "agreement": "The slab's 3 methods with dispersion agree on the sign, and span 0.05 eV, or 8% of r²SCAN+rVV10's value. RPBE, without dispersion, has the same sign as r²SCAN+rVV10.", "zero_point_term_to_add_eV": {"r²SCAN+rVV10": 0.11}}, {"quantity": "reaction energy", "definition": "The energy of the path's end less that of the reactants apart. It's negative where the step releases energy. The product is the minimum in which this path ends, and may not be the lowest.", "eV": {"r²SCAN+rVV10": 1.3, "CCSD(T) on a cluster": 1.49, "HSE06-D3(BJ)": 1.46, "rev-vdW-DF2": 1.43, "RPBE": 2.18, "ωB97M-V on a cluster": 1.42}, "agreement": "The slab's 3 methods with dispersion agree on the sign, and span 0.16 eV, or 12% of r²SCAN+rVV10's value. RPBE, without dispersion, has the same sign as r²SCAN+rVV10.", "zero_point_term_to_add_eV": {"r²SCAN+rVV10": 0.13}}, {"quantity": "reaction energy to the lowest product found", "definition": "The same equation's energy, to the lowest product of a separate search over sites and conformers, which a learned potential proposed and DFT relaxed. No path to that product was calculated. This case's series take this value. Its route or site: by a relay. In it O56 is bonded to H108 and Si46; Si71 is bonded to O121, O77, O65 and O111; O103 is bonded to H122 and Si68; H108 is bonded to O56; O121 is bonded to H123 and Si71; H122 is bonded to O103.", "eV": {"r²SCAN+rVV10": -0.13, "HSE06-D3(BJ)": -0.02, "rev-vdW-DF2": -0.05, "RPBE": 0.33}, "agreement": "The slab's 3 methods with dispersion agree on the sign, and span 0.11 eV, or 85% of r²SCAN+rVV10's value. RPBE, without dispersion, has the opposite sign to r²SCAN+rVV10."}], "rate_constants": {"about": "log₁₀ of rates in s⁻¹ over one saddle at one site, by harmonic transition-state theory. Each takes its method's energies, and r²SCAN+rVV10's quantum vibrations of the atoms that the zero-point terms cover, with those under 50 cm⁻¹ raised to that. The spread is that of the methods with dispersion. It isn't the whole error, since tunnelling, other paths, anharmonic motion and the other atoms' entropy are left out. None is given where a barrier is too low for the theory, or from a molecule that the method binds by under 3kT. They haven't been checked against measurements, and aren't rates of growth or etching.", "tables": [{"of": "From the gas over saddle 1. It's for a free site and an ideal gas at 1 Torr, and holds while adsorbed molecules mostly desorb again. None is given where they would mostly fill the site.", "rates": [{"celsius": 25, "log10_per_second": {"r²SCAN+rVV10": -28.9, "CCSD(T) on a cluster": -35.5, "HSE06-D3(BJ)": -32.9, "rev-vdW-DF2": -28.5, "RPBE": -43.9, "ωB97M-V on a cluster": -33.7}, "spread_in_decades": 7.0}, {"celsius": 250, "log10_per_second": {"r²SCAN+rVV10": -16.1, "CCSD(T) on a cluster": -19.8, "HSE06-D3(BJ)": -18.3, "rev-vdW-DF2": -15.8, "RPBE": -24.6, "ωB97M-V on a cluster": -18.8}, "spread_in_decades": 4.0}, {"celsius": 600, "log10_per_second": {"r²SCAN+rVV10": -9.2, "CCSD(T) on a cluster": -11.4, "HSE06-D3(BJ)": -10.5, "rev-vdW-DF2": -9.0, "RPBE": -14.3, "ωB97M-V on a cluster": -10.8}, "spread_in_decades": 2.4}]}, {"of": "From the adsorbed complex over saddle 1. The molecule can desorb instead, so this doesn't rank gases by how readily they react.", "rates": [{"celsius": 25, "log10_per_second": {"r²SCAN+rVV10": -28.3, "CCSD(T) on a cluster": -34.1, "HSE06-D3(BJ)": -31.8, "rev-vdW-DF2": -27.0, "RPBE": -36.5, "ωB97M-V on a cluster": -32.4}, "spread_in_decades": 7.1}, {"celsius": 250, "log10_per_second": {"r²SCAN+rVV10": -11.2, "CCSD(T) on a cluster": -14.5, "HSE06-D3(BJ)": -13.2, "rev-vdW-DF2": -10.5, "RPBE": -15.9, "ωB97M-V on a cluster": -13.6}, "spread_in_decades": 4.0}, {"celsius": 600, "log10_per_second": {"r²SCAN+rVV10": -2.2, "CCSD(T) on a cluster": -4.2, "HSE06-D3(BJ)": -3.4, "rev-vdW-DF2": -1.8, "RPBE": null, "ωB97M-V on a cluster": -3.6}, "spread_in_decades": 2.4}]}, {"of": "Backwards from the path's end over saddle 1.", "rates": [{"celsius": 25, "log10_per_second": {"r²SCAN+rVV10": 5.5, "CCSD(T) on a cluster": 2.2, "HSE06-D3(BJ)": 4.4, "rev-vdW-DF2": 8.1, "RPBE": 5.5, "ωB97M-V on a cluster": 2.9}, "spread_in_decades": 5.9}, {"celsius": 250, "log10_per_second": {"r²SCAN+rVV10": 8.3, "CCSD(T) on a cluster": 6.4, "HSE06-D3(BJ)": 7.7, "rev-vdW-DF2": 9.8, "RPBE": 8.3, "ωB97M-V on a cluster": 6.9}, "spread_in_decades": 3.4}, {"celsius": 600, "log10_per_second": {"r²SCAN+rVV10": 9.8, "CCSD(T) on a cluster": 8.6, "HSE06-D3(BJ)": 9.4, "rev-vdW-DF2": 10.7, "RPBE": 9.8, "ωB97M-V on a cluster": 8.9}, "spread_in_decades": 2.1}]}]}, "notes": ["Where two minima follow each other on the path, the saddle between them wasn't located. They can differ in conformation or in bonding."], "states": {"about": "All of these are r²SCAN+rVV10's, unless a key names another method. An atom's number is its place in the cell, and a bonded neighbour is any atom within about 1.3 times the sum of the covalent radii, which at a saddle can be a mere contact. Energies count from the surface before the step, with any arriving gas far away. An imaginary wavenumber is from DFT's curvature along a direction that the optimiser's model gave, so its size is roughly a lower limit. Stiff vibrations are the harmonic ones above 1300 cm⁻¹, of the atoms around the reacting bonds alone. A slab's gap and edges are those of the whole thin slab at its k-points, surface states and underside included, so they aren't the material's own. Where a molecule has no bound empty level, its LUMO is a state of its box. The dipole is the whole cell's, and is positive where its positive end is on top. Bader's charges are from VASP's smooth valence density, in basins that critic2 found, and in tests lay up to 0.23 e from those of our DFT code (about 6% of Si's, and 10% of H's). ", "in_order": [{"state": "the surface before the step", "is": "a minimum", "lengths_Å": {"O77–H108": 2.82, "O103–H108": 0.97, "Si71–O77": 1.61}, "stiff_vibrations_per_cm": [3404, 3633], "bonded_neighbours_Å": {"Si71": "O77 1.61, O111 1.61, O56 1.62, O65 1.63", "O77": "Si67 1.61, Si71 1.61", "O103": "H108 0.97, Si68 1.64", "H108": "O103 0.97"}, "bader_charges_e": {"Si71": 3.24, "O77": -1.63, "O103": -1.49, "H108": 0.69}, "gap_eV": {"r²SCAN+rVV10": 6.44, "HSE06-D3(BJ)": 7.54}, "band_edges_from_the_vacuum_eV": {"r²SCAN+rVV10": {"highest_filled": -8.5, "lowest_empty": -2.06}, "HSE06-D3(BJ)": {"highest_filled": -9.41, "lowest_empty": -1.87}}, "dipole_e_Å": -0.24, "angles_deg": {"Si71–O77–Si67": 140}}, {"state": "the arriving gas", "is": "a molecule of H₂O", "lengths_Å": {"O121–H122": 0.96}, "stiff_vibrations_per_cm": [1629, 3778, 3882], "bonded_neighbours_Å": {"O121": "H122 0.96, H123 0.96", "H122": "O121 0.96"}, "bader_charges_e": {"O121": -1.25, "H122": 0.62}, "homo_lumo_gap_eV": {"r²SCAN+rVV10": 7.19, "HSE06-D3(BJ)": 7.95}}, {"state": "the adsorbed complex", "is": "a minimum off the path, the lowest that was found with the gas whole, which may lie at another site", "energy_eV": -0.66, "lengths_Å": {"O121–H122": 0.98, "O121–H107": 1.57, "H122–O115": 1.79}, "stiff_vibrations_per_cm": [1648, 3392, 3465, 3642, 3818], "bonded_neighbours_Å": {"H107": "O102 1.01", "O115": "H120 0.99, Si75 1.62", "O121": "H123 0.96, H122 0.98", "H122": "O121 0.98"}, "bader_charges_e": {"H107": 0.71, "O115": -1.5, "O121": -1.31, "H122": 0.69, "sum over the atoms from the gas": 0.03}, "gap_eV": {"r²SCAN+rVV10": 6.36, "HSE06-D3(BJ)": 7.47}, "dipole_e_Å": -0.18}, {"state": "the path's start", "is": "a minimum", "energy_eV": -0.51, "lengths_Å": {"Si71–O121": 3.92, "O103–H122": 3.19, "O77–H108": 3.51, "O121–H122": 0.96, "O103–H108": 0.98, "Si71–O77": 1.61}}, {"state": "saddle 1", "is": "a saddle", "energy_eV": 1.8, "lengths_Å": {"Si71–O121": 1.87, "O103–H122": 1.29, "O77–H108": 1.03, "O121–H122": 1.12, "O103–H108": 1.66, "Si71–O77": 1.77}, "angles_deg": {"H122–O121–Si71": 112, "O77–Si71–O121": 88, "O121–H122–O103": 162, "H108–O103–H122": 76, "O103–H108–O77": 161, "Si71–O77–H108": 106}, "stiff_vibrations_per_cm": [1308, 1486, 1770, 2588, 3591, 3826], "bonded_neighbours_Å": {"Si71": "O111 1.66, O56 1.67, O65 1.69, O77 1.77, O121 1.87", "O77": "H108 1.03, Si67 1.72, Si71 1.77", "O103": "Si68 1.62", "H108": "O77 1.03", "O121": "H123 0.97, H122 1.12, Si71 1.87", "H122": "O121 1.12"}, "bader_charges_e": {"Si71": 3.23, "O77": -1.56, "O103": -1.5, "H108": 0.69, "O121": -1.43, "H122": 0.67, "sum over the atoms from the gas": -0.07}, "gap_eV": {"r²SCAN+rVV10": 6.03, "HSE06-D3(BJ)": 7.15}, "dipole_e_Å": -0.01}, {"state": "intermediate 1", "is": "a minimum", "energy_eV": 1.39, "lengths_Å": {"Si71–O121": 1.77, "O103–H122": 1.01, "O77–H108": 1.02, "O121–H122": 1.54, "O103–H108": 2.82, "Si71–O77": 1.79}}, {"state": "intermediate 2", "is": "a minimum", "energy_eV": 1.46, "lengths_Å": {"Si71–O121": 1.77, "O103–H122": 1.02, "O77–H108": 1.01, "O121–H122": 1.49, "O103–H108": 2.9, "Si71–O77": 1.81}}, {"state": "saddle 2", "is": "a saddle", "energy_eV": 1.63, "lengths_Å": {"Si71–O121": 1.75, "O103–H122": 1.0, "O77–H108": 0.98, "O121–H122": 1.58, "O103–H108": 2.82, "Si71–O77": 1.98}, "angles_deg": {"H122–O121–Si71": 125, "O77–Si71–O121": 75, "O121–H122–O103": 167, "H108–O103–H122": 48, "O103–H108–O77": 128, "Si71–O77–H108": 102}, "stiff_vibrations_per_cm": [3041, 3422, 3498, 3805], "bonded_neighbours_Å": {"Si71": "O111 1.64, O56 1.64, O65 1.69, O121 1.75, O77 1.98", "O77": "H108 0.98, Si67 1.66, Si71 1.98", "O103": "H122 1.00, Si68 1.62", "H108": "O77 0.98", "O121": "H123 0.96, Si71 1.75", "H122": "O103 1.00"}, "bader_charges_e": {"Si71": 3.25, "O77": -1.53, "O103": -1.52, "H108": 0.69, "O121": -1.43, "H122": 0.7, "sum over the atoms from the gas": -0.08}, "gap_eV": {"r²SCAN+rVV10": 5.4, "HSE06-D3(BJ)": 6.53}, "dipole_e_Å": -0.02}, {"state": "the path's end", "is": "a minimum", "energy_eV": 1.3, "lengths_Å": {"Si71–O121": 1.68, "O103–H122": 0.98, "O77–H108": 0.97, "O121–H122": 1.86, "O103–H108": 2.94, "Si71–O77": 2.36}, "stiff_vibrations_per_cm": [3476, 3740, 3756, 3763], "bonded_neighbours_Å": {"Si71": "O56 1.59, O111 1.64, O65 1.64, O121 1.68", "O77": "H108 0.97, Si67 1.64", "O103": "H122 0.98, Si68 1.64", "H108": "O77 0.97", "O121": "H123 0.97, Si71 1.68", "H122": "O103 0.98"}, "bader_charges_e": {"Si71": 3.24, "O77": -1.48, "O103": -1.5, "H108": 0.68, "O121": -1.46, "H122": 0.7, "sum over the atoms from the gas": -0.1}, "gap_eV": {"r²SCAN+rVV10": 6.24, "HSE06-D3(BJ)": 7.36}, "dipole_e_Å": 0.13}]}, "structures": {"about": "Positions in Å of the reacting groups and the atoms that hold them, with the vacuum along +z. The minima and saddles are r²SCAN+rVV10's. The slab is periodic in its plane, so two bonded atoms may be printed a cell apart.", "the path's start": "O56 4.65 10.94 12.50; O65 2.62 9.32 13.18; Si67 5.31 7.21 13.54; Si68 8.00 11.94 13.38; Si71 4.04 9.95 13.63; O77 5.07 8.76 13.94; O103 7.43 11.03 14.61; H108 6.82 11.52 15.20; O111 3.75 10.79 15.00; O121 5.68 12.51 16.11; H122 6.17 13.10 16.69; H123 4.97 13.06 15.71", "saddle 1": "O56 4.66 11.05 12.54; O65 2.87 9.36 12.98; Si67 5.41 7.29 13.49; Si68 7.97 11.78 13.31; Si71 4.06 10.19 13.85; O77 5.33 8.95 13.89; O103 7.33 10.65 14.28; H108 6.22 9.46 13.97; O111 3.08 10.08 15.19; O121 5.13 11.23 14.98; H122 6.22 11.12 14.74; H123 4.79 12.14 14.97", "saddle 2": "O56 4.68 11.00 12.57; O65 2.84 9.28 13.39; Si67 5.37 7.11 13.28; Si68 8.07 11.98 13.34; Si71 4.09 10.29 13.92; O77 5.25 8.70 13.76; O103 7.77 10.99 14.59; H108 5.93 8.87 14.45; O111 3.06 11.25 14.78; O121 5.31 10.50 15.15; H122 6.81 10.92 14.88; H123 4.93 11.01 15.87", "the path's end": "O56 4.53 10.75 12.34; O65 2.52 9.45 13.64; Si67 5.27 7.17 13.52; Si68 7.84 11.96 13.42; Si71 3.68 10.61 13.67; O77 5.07 8.73 13.99; O103 7.33 10.95 14.61; H108 5.26 8.89 14.92; O111 2.88 12.04 13.63; O121 4.54 10.79 15.10; H122 6.38 10.96 14.82; H123 4.29 11.62 15.54"}, "run_times": ["search for the lowest product with the learned potential PET-MAD and D3(BJ), 2 runs (123 atoms): 444 to 563 s each on 16 vCPUs (Intel Xeon).", "search for the step's paths with the learned potential PET-MAD and D3(BJ) (123 atoms): 7,279 s on 16 vCPUs (AMD EPYC).", "starts for a second search with the learned potential PET-MAD and D3(BJ) (123 atoms): 729 s on 8 vCPUs (AMD EPYC).", "searches for saddles and their ends with a learned potential, and not DFT (123 atoms): 163 s on one shared H100.", "single points on a second search's paths with the learned potential PET-MAD and D3(BJ) (123 atoms): 186 s on 4 vCPUs (AMD EPYC).", "first guesses at the step's saddles with the learned potential PET-MAD and D3(BJ) (123 atoms): 412 s on 16 vCPUs (AMD EPYC).", "relaxations with a learned potential, and not DFT (123 atoms): 61 s on one shared H100.", "checks of the proposed structures with the learned potential PET-MAD and D3(BJ) (123 atoms): 24 s on 8 vCPUs (AMD EPYC).", "single points of a molecule or a capped cluster in HSE06-D3(BJ), ωB97M-V, r²SCAN+rVV10, in a triple-zeta basis, in PySCF, 6 runs (3 to 21 atoms): 12 to 202 s each on 8 vCPUs (AMD EPYC).", "CCSD(T) of a molecule or a capped cluster in a triple-zeta basis, with MP2 in a quadruple-zeta one, in PySCF, 5 runs (18 to 21 atoms): 400 to 1,520 s each on 16 vCPUs (AMD EPYC, Intel Xeon).", "CCSD(T) of a molecule or a capped cluster in a triple-zeta basis, with MP2 in a quadruple-zeta one, in PySCF (3 atoms): 6 s on 8 vCPUs (AMD EPYC)."]}